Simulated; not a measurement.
{"material": "amorphous SiO₂/largely crystalline HfO₂ with an oxide layer of 75% Ac and 25% Ga", "family": "dipole layers between amorphous silica and largely crystalline hafnia", "design": {"dopant": "Ac", "codopant": "Ga", "share": 25}, "added_cations_1e14_per_cm2": {"Ac": 5.44, "Ga": 1.81}, "method": "Learned potentials made this structure. NEP89 quenched the two films, and PET-MAD relaxed them, and then, with every mass set to 25 u, melted the middle of the stack at 5000 K, held it at 3200 K for 4.5 ps, cooled it to 1400 K in 9 ps and then to 100 K, and relaxed it. r²SCAN at 500 eV (PAW, Γ point, dipole correction) then relaxed it for up to 12 steps, towards 0.12 eV/Å. Atoms tagged 0 stayed where the potentials put them, and those tagged 2 moved as one body. The undoped stacks' and crystalline oxides' values were calculated beforehand in the DFT code, with the same PAW files. A threshold shift is the vacuum step of a blank, which is the same stack with a layer of HfO₂, less this stack's.", "check_against_measurements": "This method missed its check: for six elements, differences between mean shifts were 0.32 V off, where 0.25 was allowed and predicting no change gives 0.44. That supports a large change's direction, and not its size. The other quantities are unchecked. No measured shift was compared for Ac. No measured shift was compared for Ga.", "limits": "There is no silicon channel, gate metal or fixed charge, and the layer was put at the interface by hand. The potentials have no explicit long-range electrostatics. PET-MAD's energies favour large dipoles more than r²SCAN's do, so it probably exaggerates differences between layers. The slab's free faces can set its gap. The melt's height is fixed by an assumed volume for each oxide, which the added thickness mostly repeats.", "note": "This is one small glass. Its step scatters from glass to glass by 0.6 to 1.2 V, depending on the layer, so only the mean of many is a prediction. A state's shares are as the DFT code divides it among the atoms, and another division would give other shares.", "zero_of_the_shifts": "The blank only adds HfO₂ to HfO₂, which should shift nothing, yet its vacuum step lies 0.26 ± 0.05 V from that of the stack with no layer, for an unknown cause. So the zero of these shifts is unsure by about that much, and those from the blank were mostly more negative than the measured ones.", "threshold_shift_of_all_cells_V": {"mean": -0.491, "standard_error": 0.072, "cells": 126, "mean_from_the_stack_with_no_layer": -0.238}, "r2SCAN": {"vacuum_step_hafnia_less_silica_eV": -0.067, "slab_gap_eV": 3.476, "highest_filled_state_shares": {"O": 0.95, "Si": 0.0, "Hf": 0.04, "Ac": 0.01, "Ga": 0.0}, "lowest_empty_state_shares": {"O": 0.6, "Si": 0.09, "Hf": 0.03, "Ac": 0.03, "Ga": 0.25}, "threshold_shift_V": -1.613, "largest_force_left_eV_per_angstrom": 3.241, "dopants": {"Ac": {"effective_coordination_number": 6.2, "oxygen_bond_angstrom": 2.562, "share_of_its_oxygens_on_Si": 0.34, "share_of_its_oxygens_on_Hf": 0.76}, "Ga": {"effective_coordination_number": 4.15, "oxygen_bond_angstrom": 1.897, "share_of_its_oxygens_on_Si": 0.62, "share_of_its_oxygens_on_Hf": 0.38}}, "Si_O_Si_bridges": 41, "oxygens_on_one_Si": 14, "O_O_bonds": 0}, "structure_from_the_learned_potentials": {"cell_angstrom": [10.5, 10.5, 30.0], "elements": "O O Si O O Si O Si Si O O O Si O O O O O O O O O O Si O O O O O Si Si O Si Si O O O O Si O O O O Si Si O Si Si Si O O Si Si O Si O O O Si O O O Si O Si O O Si O O O Si O O Hf O O O Hf O Hf O O O O O O Hf O O Hf O O O O O Hf O Hf O Hf O Hf O Hf Hf O Hf Hf Hf O Hf O O Hf O O Hf O Hf O Hf O O O O O O O O Hf Hf O Hf O O O O Hf O Hf O O O O O O O O Ac Ac Ac Ga O O Ac Ac Ga O O O Ac O O", "tags": "10111001000001111011110001100110010111100010001010000010110100100001101012122121121112211211112112221122221222212121212211221221111211122221121211111111111111111111", "positions_angstrom": [[6.534, 6.617, 11.127], [4.267, 9.809, 9.006], [9.44, 3.011, 15.96], [6.69, 0.628, 13.147], [10.121, 3.613, 14.605], [1.011, 0.326, 6.959], [6.202, 9.382, 7.086], [7.937, 10.224, 12.585], [4.406, 6.244, 7.427], [1.91, 1.123, 5.857], [3.037, 5.492, 7.818], [6.726, 3.792, 5.398], [10.164, 8.204, 6.846], [1.191, 6.511, 10.07], [8.776, 9.678, 13.831], [7.83, 2.815, 15.714], [0.26, 2.271, 10.855], [7.624, 4.59, 7.816], [2.605, 0.7, 10.502], [7.462, 8.946, 11.685], [9.898, 1.516, 16.462], [2.692, 2.729, 11.993], [8.337, 10.475, 8.076], [10.288, 6.881, 9.387], [7.386, 8.302, 9.125], [1.951, 3.879, 9.588], [5.05, 0.109, 15.119], [5.408, 3.419, 7.68], [9.9, 5.67, 8.382], [2.688, 1.02, 12.074], [5.238, 0.993, 13.73], [10.489, 1.35, 7.664], [3.357, 1.663, 6.384], [2.368, 7.069, 11.037], [8.288, 2.269, 6.744], [1.826, 7.048, 12.575], [3.807, 6.271, 10.804], [5.1, 4.897, 12.576], [7.62, 7.748, 10.619], [9.252, 4.658, 5.894], [2.946, 2.609, 7.665], [0.332, 9.541, 6.233], [8.842, 0.634, 11.574], [2.288, 4.052, 7.993], [7.985, 3.82, 6.426], [8.599, 2.178, 9.38], [9.125, 2.125, 10.946], [4.647, 9.438, 7.465], [2.746, 9.929, 9.534], [0.233, 6.815, 6.211], [1.908, 10.267, 8.183], [6.268, 4.406, 8.669], [8.918, 1.454, 7.982], [4.84, 5.424, 6.062], [5.276, 5.556, 11.073], [10.433, 8.205, 8.46], [1.539, 0.409, 12.956], [5.95, 4.223, 10.267], [7.622, 9.087, 7.739], [9.15, 7.127, 10.564], [4.16, 0.255, 6.612], [5.475, 5.844, 8.636], [1.398, 3.399, 11.014], [4.175, 7.852, 7.218], [10.364, 5.351, 6.849], [8.543, 8.26, 6.686], [1.026, 4.237, 6.992], [4.002, 10.444, 16.376], [4.337, 3.715, 17.3], [4.233, 2.712, 5.468], [8.44, 3.238, 11.839], [5.255, 3.833, 6.083], [4.507, 6.441, 16.761], [6.847, 0.822, 24.542], [7.856, 2.251, 20.634], [6.85, 4.321, 24.552], [1.596, 0.819, 24.542], [2.798, 1.246, 20.555], [2.891, 9.562, 24.173], [8.198, 8.06, 20.251], [6.896, 6.029, 20.447], [9.617, 2.569, 22.783], [8.211, 0.239, 20.242], [0.344, 0.585, 20.955], [4.636, 0.989, 17.503], [9.288, 7.821, 24.594], [6.895, 6.068, 22.59], [0.675, 5.23, 13.825], [9.687, 2.508, 19.544], [6.892, 9.571, 22.585], [1.578, 6.026, 20.39], [0.625, 7.978, 20.887], [6.936, 2.468, 18.911], [9.744, 4.135, 17.102], [6.896, 2.578, 22.588], [7.848, 5.614, 18.442], [9.438, 4.513, 19.108], [1.644, 6.065, 22.59], [2.894, 2.565, 24.176], [6.848, 7.822, 24.543], [6.488, 9.472, 20.405], [0.286, 4.385, 20.911], [8.143, 9.568, 24.169], [4.364, 9.564, 22.783], [0.23, 0.819, 23.068], [8.144, 2.567, 24.172], [9.32, 9.724, 17.971], [8.144, 6.068, 24.175], [2.892, 6.063, 24.178], [0.229, 7.818, 23.069], [4.037, 7.815, 24.6], [0.583, 0.006, 17.118], [4.042, 4.314, 24.602], [2.548, 4.209, 19.977], [5.478, 7.816, 23.072], [0.316, 5.958, 18.776], [4.366, 6.066, 22.789], [9.707, 9.374, 19.96], [1.595, 7.815, 24.545], [0.232, 4.319, 23.073], [0.895, 4.558, 11.97], [2.281, 9.854, 20.579], [9.288, 0.816, 24.594], [9.615, 9.569, 22.777], [5.532, 6.184, 18.947], [4.036, 0.81, 24.596], [1.646, 2.575, 22.589], [0.864, 6.31, 15.564], [5.603, 4.49, 21.01], [5.852, 0.902, 20.957], [5.941, 5.193, 17.232], [5.483, 4.318, 23.076], [2.574, 4.444, 14.5], [1.178, 2.522, 20.273], [6.255, 9.192, 18.409], [4.368, 2.568, 22.789], [1.642, 9.566, 22.586], [9.291, 4.316, 24.596], [5.477, 0.816, 23.07], [2.822, 6.924, 19.092], [4.496, 7.927, 18.455], [1.599, 4.318, 24.551], [5.711, 7.7, 20.997], [9.616, 6.068, 22.786], [5.05, 2.58, 14.035], [3.742, 8.973, 16.875], [9.366, 6.178, 13.908], [8.149, 4.335, 20.677], [1.191, 9.746, 18.898], [9.197, 6.878, 16.381], [7.376, 0.742, 17.275], [0.49, 8.943, 13.509], [3.804, 3.799, 13.357], [2.559, 0.746, 16.129], [4.035, 9.307, 19.89], [7.587, 4.4, 13.634], [4.562, 2.754, 19.883], [3.21, 2.22, 17.186], [0.432, 9.091, 15.851], [7.116, 5.732, 15.757], [4.13, 0.564, 12.647], [2.369, 5.414, 17.054], [1.732, 2.294, 18.239], [2.465, 8.631, 10.49]]}, "structure_after_r2SCAN": {"cell_angstrom": [10.5, 10.5, 30.0], "elements": "O O Si O O Si O Si Si O O O Si O O O O O O O O O O Si O O O O O Si Si O Si Si O O O O Si O O O O Si Si O Si Si Si O O Si Si O Si O O O Si O O O Si O Si O O Si O O O Si O O Hf O O O Hf O Hf O O O O O O Hf O O Hf O O O O O Hf O Hf O Hf O Hf O Hf Hf O Hf Hf Hf O Hf O O Hf O O Hf O Hf O Hf O O O O O O O O Hf Hf O Hf O O O O Hf O Hf O O O O O O O O Ac Ac Ac Ga O O Ac Ac Ga O O O Ac O O", "tags": "10111001000001111011110001100110010111100010001010000010110100100001101012122121121112211211112112221122221222212121212211221221111211122221121211111111111111111111", "positions_angstrom": [[6.578, 6.67, 11.103], [4.267, 9.809, 9.006], [9.679, 3.62, 15.662], [6.891, 0.813, 13.035], [10.296, 4.112, 14.241], [1.011, 0.326, 6.959], [6.202, 9.382, 7.086], [8.051, 10.284, 12.586], [4.406, 6.244, 7.427], [1.91, 1.123, 5.857], [3.037, 5.492, 7.818], [6.726, 3.792, 5.398], [10.164, 8.204, 6.846], [1.219, 6.606, 10.055], [8.83, 9.726, 13.856], [8.066, 3.479, 15.404], [0.306, 2.398, 10.896], [7.624, 4.59, 7.816], [2.644, 0.854, 10.378], [7.561, 9.007, 11.671], [10.172, 2.12, 16.102], [2.848, 2.872, 11.879], [8.337, 10.475, 8.076], [10.288, 6.881, 9.387], [7.386, 8.302, 9.125], [1.959, 3.921, 9.554], [5.074, 0.331, 14.859], [5.408, 3.419, 7.68], [9.9, 5.67, 8.382], [2.932, 1.186, 11.933], [5.397, 1.173, 13.504], [10.489, 1.35, 7.664], [3.357, 1.663, 6.384], [2.441, 7.164, 10.969], [8.288, 2.269, 6.744], [2.082, 7.158, 12.537], [3.865, 6.433, 10.613], [5.032, 5.136, 12.514], [7.65, 7.803, 10.617], [9.252, 4.658, 5.894], [2.946, 2.609, 7.665], [0.332, 9.541, 6.233], [9.056, 0.615, 11.569], [2.288, 4.052, 7.993], [7.985, 3.82, 6.426], [8.599, 2.178, 9.38], [9.182, 2.164, 10.954], [4.647, 9.438, 7.465], [2.761, 10.013, 9.522], [0.233, 6.815, 6.211], [1.908, 10.267, 8.183], [6.268, 4.406, 8.669], [8.918, 1.454, 7.982], [4.84, 5.424, 6.062], [5.278, 5.655, 10.997], [10.433, 8.205, 8.46], [1.892, 0.562, 12.909], [5.942, 4.268, 10.265], [7.622, 9.087, 7.739], [9.151, 7.122, 10.543], [4.16, 0.255, 6.612], [5.475, 5.844, 8.636], [1.476, 3.5, 11.02], [4.175, 7.852, 7.218], [10.364, 5.351, 6.849], [8.543, 8.26, 6.686], [1.026, 4.237, 6.992], [4.072, 11.236, 16.117], [4.812, 4.695, 16.657], [4.233, 2.712, 5.468], [8.429, 3.246, 11.804], [5.255, 3.833, 6.083], [4.87, 7.542, 16.371], [7.142, 1.734, 24.061], [8.111, 3.142, 20.138], [7.146, 5.233, 24.071], [1.891, 1.732, 24.061], [3.039, 2.177, 19.983], [3.187, 10.474, 23.692], [8.451, 9.003, 19.851], [7.109, 6.844, 19.971], [9.912, 3.482, 22.302], [8.471, 1.14, 19.514], [0.615, 1.488, 20.477], [4.79, 2.022, 16.867], [9.584, 8.734, 24.113], [7.19, 6.98, 22.109], [0.994, 5.656, 13.733], [10.001, 3.404, 19.095], [7.187, 10.483, 22.104], [1.782, 6.951, 20.007], [0.848, 8.912, 20.429], [7.238, 3.393, 18.421], [9.974, 4.806, 16.723], [7.192, 3.49, 22.107], [8.096, 6.557, 17.974], [9.678, 5.401, 18.641], [1.939, 6.978, 22.109], [3.189, 3.477, 23.695], [7.143, 8.735, 24.062], [6.773, 10.387, 19.964], [0.551, 5.279, 20.45], [8.439, 10.48, 23.688], [4.659, 10.476, 22.302], [0.525, 1.731, 22.588], [8.44, 3.48, 23.692], [9.592, 10.218, 17.4], [8.44, 6.98, 23.694], [3.188, 6.975, 23.697], [0.524, 8.73, 22.588], [4.332, 8.728, 24.119], [0.843, 0.544, 16.501], [4.337, 5.226, 24.121], [2.857, 5.238, 19.598], [5.773, 8.728, 22.591], [0.552, 6.859, 18.338], [4.662, 6.978, 22.308], [9.966, 10.25, 19.431], [1.891, 8.727, 24.064], [0.528, 5.231, 22.592], [1.182, 4.745, 11.931], [2.527, 10.779, 20.074], [9.584, 1.728, 24.112], [9.911, 10.482, 22.296], [5.697, 6.916, 18.566], [4.332, 1.722, 24.115], [1.942, 3.487, 22.108], [1.212, 6.811, 15.305], [5.906, 5.296, 20.547], [6.206, 1.848, 20.465], [6.222, 6.177, 16.72], [5.778, 5.23, 22.595], [2.778, 4.252, 14.73], [1.49, 3.475, 19.702], [6.469, 10.057, 17.975], [4.664, 3.48, 22.308], [1.938, 10.478, 22.105], [9.587, 5.229, 24.115], [5.773, 1.728, 22.589], [3.074, 7.905, 18.83], [4.786, 8.791, 18.205], [1.895, 5.23, 24.07], [5.954, 8.583, 20.472], [9.912, 6.98, 22.305], [5.158, 2.724, 13.864], [3.673, 9.915, 16.886], [9.858, 6.706, 13.457], [8.432, 5.22, 20.215], [1.4, 10.672, 18.397], [9.502, 7.76, 15.989], [7.569, 1.503, 16.869], [0.568, 9.196, 12.986], [3.904, 3.919, 13.284], [2.662, 1.522, 15.691], [4.352, 10.303, 19.555], [7.949, 4.995, 13.323], [4.796, 3.649, 19.173], [3.408, 3.35, 16.144], [0.735, 9.544, 15.307], [7.453, 6.527, 15.215], [4.457, 0.779, 12.243], [2.743, 6.266, 16.951], [2.332, 3.628, 17.704], [2.404, 8.767, 10.514]]}, "run_times": ["melt and quench of 2 cells with the learned potential PET-MAD, 64 runs (164 atoms): 3,773 to 7,438 s each on 4 vCPUs (AMD EPYC).", "r²SCAN relaxation, 128 runs (164 atoms): 340 to 8,489 s each on 16 vCPUs (AMD EPYC, Intel Xeon).", "HSE06 single point, 4 runs (164 atoms): 819 to 1,460 s each on 16 vCPUs (AMD EPYC)."]}